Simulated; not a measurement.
{"formula": "EuHfSi2O7", "space_group": "C2", "property": "electric field gradients and quadrupole couplings", "method": {"name": "r²SCAN", "program": "dft", "known_error": "In our tests on 74 crystals, none a known magnet or with a U, 83 quadrupole couplings lay typically 10% from the measured ones, but small ones can be far off, and in four salts with nearly degenerate d orbitals Fe's Mössbauer splittings were mostly 1.6 to 3 times too large."}, "notes": ["The gradients are for atoms at rest. Vzz is the tensor's principal value of largest size. A coupling is the size of eQVzz/h, for the isotope's tabulated quadrupole moment Q (Stone, IAEA, INDC(NDS)-0833, 2021). A site's number counts its element's sites in the structure's order.", "Spin–orbit coupling is left out, which can move the gradients at and beside Eu and Hf. In our tests it moved some heavy elements' by next to nothing, and Bi's in Bi₂Se₃ by over half.", "We haven't compared a gradient at Eu with measurement, so the known error doesn't cover it.", "The gradients are those of the magnetic state, whose order, uneven filling of the orbitals or slight distortion can give a site a gradient or an asymmetry that the structure's symmetry forbids. Where it makes a site's atoms differ, the largest is given. An NQR line leaves out the hyperfine field of that order, which would split it.", "The remaining notes are on the crystal's structure and ground state.", "r²SCAN can make the volume of a compound of divalent Eu 5% too small.", "r²SCAN puts europium's filled 4f states too high, so the real gap may be much wider than r²SCAN's.", "With spin–orbit coupling a gap in r²SCAN is usually too narrow, so it needn't be nearer the real one than the gap without.", "r²SCAN can choose the wrong magnetic order, or give one to a crystal that really has none."], "caution": "Some of these results are doubtful; see the notes after them.", "values": {"sites": {"Eu": {"Vzz_1e21_V_per_m2": 27.3, "asymmetry": 0.65, "isotope": "151Eu", "quadrupole_coupling_size_MHz": 596, "highest_NQR_line_MHz": 167}, "Hf": {"Vzz_1e21_V_per_m2": -14.7, "asymmetry": 0.35, "isotope": "177Hf", "quadrupole_coupling_size_MHz": 1201, "highest_NQR_line_MHz": 254}, "Si": {"Vzz_1e21_V_per_m2": 2.33, "asymmetry": 0.96}, "O1": {"Vzz_1e21_V_per_m2": 7.85, "asymmetry": 0.32, "Vzz_axis": "at 20° to its shortest bond (to Si)", "isotope": "17O", "quadrupole_coupling_size_MHz": 4.86, "highest_NQR_line_MHz": 1.43}, "O2": {"Vzz_1e21_V_per_m2": 6.02, "asymmetry": 0.58, "Vzz_axis": "at 14° to its shortest bond (to Si)", "isotope": "17O", "quadrupole_coupling_size_MHz": 3.73, "highest_NQR_line_MHz": 1.06}, "O3": {"Vzz_1e21_V_per_m2": 5.76, "asymmetry": 0.43, "Vzz_axis": "towards a neighbouring Si", "isotope": "17O", "quadrupole_coupling_size_MHz": 3.57, "highest_NQR_line_MHz": 1.04}, "O4": {"Vzz_1e21_V_per_m2": 5.54, "asymmetry": 0.16, "Vzz_axis": "towards a neighbouring Si", "isotope": "17O", "quadrupole_coupling_size_MHz": 3.43, "highest_NQR_line_MHz": 1.02}}}, "structure": {"cell": {"a": 7.002, "b": 8.703, "c": 4.682, "beta": 100.27}, "sites": [["Eu", "2a", 0, 0, 0], ["Hf", "2a", 0, 0.5998, 0], ["Si", "4c", 0.2098, 0.2755, 0.4249], ["O", "2b", 0, 0.2112, 0.5], ["O", "4c", 0.1352, 0.7802, 0.2765], ["O", "4c", 0.1756, 0.4364, 0.2453], ["O", "4c", 0.2223, 0.6424, 0.78]], "relaxed_in": "r²SCAN", "starting_structure": "a calculated one from the Open Quantum Materials Database"}, "ground_state": {"method": "r²SCAN", "program": "dft", "energy_above_hull_meV_per_atom": 17, "magnetic_order": "ferromagnetic", "kind_of_order_is_decided_in_this_method": false}, "notes_on_the_results": {"notes": ["By Löwdin's projections, O1's p orbital along the axis of Vzz holds 1.59 electrons, and the two across it 1.79 each on average; O2's p orbital along the axis of Vzz holds 1.61 electrons, and the two across it 1.75 each on average; O3's p orbital along the axis of Vzz holds 1.61 electrons, and the two across it 1.75 each on average. These counts move charge from anions to cations, so they compare only between sites with like neighbours, and to about 0.03 electron. In our tests such counts followed large changes of a gradient, but not always those of about 10%.", "Where the asymmetry is near 1, Vzz's sign and axis say little.", "The remaining notes are on the crystal's structure and ground state.", "The magnetic order is undecided, since the lowest states are too close to rank with confidence.", "The gap depends on the order: in r²SCAN and on the same k-points, another state, with opposed spins and no net moment, has a gap that is 0.09 eV wider."]}, "run_times": {"this_property": ["r²SCAN single point with electric field gradients (11 atoms, 288 k-points, spin-polarised): 45 s on 16 vCPUs (Intel Xeon).", "r²SCAN single point (11 atoms, 288 k-points, spin-polarised): 44 s on 16 vCPUs (Intel Xeon).", "Together these used 24 vCPU-minutes."]}}